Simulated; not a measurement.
{"film": "amorphous Ga–Zn oxide (Ga:Zn = 2:1)", "defect": "one added H", "method": "Plane-wave PAW DFT in VASP 6.6.1, with the potentials In_d, Ga_d_GW, Zn, O and H, at 450 eV, in a periodic amorphous cell of about 72 metal atoms, made self-consistent at the one k-point (¼, ¼, ¼). Each run begins with a rough one in PBEsol, which in a charged cell gives a BRMIX warning, as it starts from neutral atoms. Every run is a single point at a structure that r²SCAN relaxed in our DFT code, in a cell that a learned potential had quenched. A defect's structure is a minimum from a search about one site. It needn't be the lowest there, nor its charge the stable one. The cell has one defect for about 100 O, and a uniform background cancels any charge. Its O are matched to the perfect film's by the least movement, which also names any vacant site, and a distance from the defect is from the nearest of that site and its H. r²SCAN and LAK are meta-GGAs, and HSE06 is a screened hybrid. A shift is a core electron's binding energy, as XPS sees it, less its element's mean in the perfect cell. An initial-state shift has no hole, and is that of the depth of r²SCAN's 1s level, for the metals too. A shift with the hole comes from the cost in total energy of taking an electron from one atom's O 1s, In 3d, Ga 2p or Zn 2p shell and out of the cell, while the valence electrons relax, without spin, and the atoms and the other core electrons are held. That cost less the 1s level's depth is set against its mean over eight O, or two atoms of that metal, drawn at random from the perfect cell, and the difference is added to the initial-state shift. A defect's cell is aligned with the perfect one on the levels of the half of the atoms that lie furthest from the defect. The atoms described are any hydroxyl's O, the nearest metal to any H on metal and, where electrons are trapped, the nearby metal or pair of metals whose spheres gain most s electrons in r²SCAN. Beside an H, those must also match the metals that hold the electrons in our DFT code. If that leaves no O or no metal, the most changed one is added, which is that within 4 Å whose 1s level the defect moves most, up or down. In, Ga and Zn count as bonded to O within 2.65, 2.35 and 2.5 Å, and to H within 2.45, 2.2 and 2.25, and H to O within 1.3.", "film's_making": "The film is modelled by 8 cubic, periodic and stoichiometric cells of 168 atoms, with no surface and no hydrogen of their own. A learned potential cooled each from a melt, at 10 K/ps from 1,900 to 700 K, at no pressure. r²SCAN relaxed the cells to zero pressure, though a cube keeps a shear stress of about 1 GPa, and aged them: it put a vacancy (neutral, and +2) or a proton at each O, or a hydride beside each metal atom, relaxed, undid that and relaxed again, and kept any form that was over 0.04 eV lower with no O–O or metal–metal bond. A wider search can still find lower ones. A sputtered or ALD film isn't made so, and its structure may differ.", "known_errors": "An initial-state shift can have the wrong sign beside a defect: in our first 450 or so defects, r²SCAN's hole added 0.4 to 1.0 eV at a hydroxyl, and took 0.3 to 1.0 eV from a metal with trapped electrons, 0.2 ± 0.1 from a hydride's metal and 0.1 ± 0.2 from an O beside a vacancy. Beside a charged defect that was alone, with no free carriers, the shifts would be roughly 0.2 eV higher for each positive charge and lower for each negative one, which can be 100% of them, and that isn't added. The few drawn atoms leave the zero of the shifts with a hole unsure by about 0.04 eV, or 8% of a shift of 0.5 eV. In five defects' cells, a cutoff of 600 eV or four k-points moved r²SCAN's shifts by at most 0.01 eV, or 2% of their mean size. Between gases, such shifts were within about 5% of those of PySCF with all electrons, though each metal had only two or three gases. No larger cell was tried, and no second code has repeated a film.", "lab_check": "Against hydroxyls' measured O 1s shifts in eight crystalline hydroxides and oxyhydroxides, r²SCAN's were 14% (0.16 eV) off on average, mostly too small, which passes our bar of 25%. LAK's and HSE06's were 12% off. In amorphous InGaZnO₄, ZnGa₂O₄ and ZnAl₂O₄, seven separations of O 1s from a metal's line, less the same in that metal's own oxide, were 92% (0.23 eV) off in r²SCAN, which misses that bar, though the sources themselves scatter by 0.1 to 0.3 eV. The shifts of metal–metal bonds in GaSe and InSe had the right sign and were 33% too small, but are too few for a test. No shift at a vacancy or a hydride was checked.", "series": "XPS shifts: added H atoms in amorphous Ga–Zn oxide (Ga:Zn = 2:1)", "cell": {"name": "cell 1, site 127", "atoms_with_no_defect": "Ga48 Zn24 O96", "side_Å": 12.83, "film's_density_g/cm³": 5.08}, "charge": "+1", "hydrogen_is": "a hydroxyl", "atoms_within_4_Å_of_the_defect_or_described_below,_by_their_numbers_in_this_cell,_xyz_in_Å": "H 168: 0.00 0.00 0.00; O 125: -0.12 -0.50 0.84; O 74: 0.50 1.41 -1.02; Ga 7: -1.10 0.60 2.08; Zn 59: 1.74 -0.92 1.46; O 108: -2.10 0.98 -1.26; Ga 1: -1.05 2.45 -0.47; O 123: 2.10 1.03 1.48; O 85: 1.57 -1.85 -1.46; Ga 41: 1.76 2.22 0.09; Zn 66: -1.54 -2.14 1.08; Ga 34: 0.55 0.88 -2.79; O 81: -1.97 1.94 1.13; O 134: -0.54 -0.65 -2.88; Ga 21: -0.13 -2.25 -1.99; O 110: -1.51 -2.58 -0.82; O 127: -2.32 -0.77 2.22; O 136: 0.42 3.43 0.57; Ga 32: -2.29 -0.13 -2.67; O 131: -0.11 1.45 3.37; Zn 63: -3.53 1.13 -0.01; O 82: 3.04 -2.25 0.92; O 113: 1.50 -1.62 3.24; Ga 15: 1.68 1.80 3.10", "atoms": [{"line": "O 1s of atom 125", "is": "a hydroxyl's O", "neighbours_(and_how_many_O_each_metal_has)": "Ga at 1.92 Å (4 O), Zn at 2.01 Å (4 O), Zn at 2.18 Å (4 O); H at 0.985 Å", "from_the_defect_Å": 0.98, "in_the_perfect_film": "Ga at 1.82 Å (4 O), Zn at 1.88 Å (4 O), Zn at 1.97 Å (4 O)", "moved_from_there_Å": 0.09, "initial-state_shift_in_r²SCAN_eV": 1.24, "of_which_the_change_from_the_perfect_film_eV": 2.06, "shift_with_the_hole_eV": {"r²SCAN": 1.76, "LAK": 1.89, "HSE06": 1.8}}, {"line": "Ga 2p of atom 7", "is": "the most changed metal within 4 Å", "neighbours": "O at 1.83, 1.84, 1.86 and 1.92 Å; nearest metal Zn at 2.95 Å", "from_the_defect_Å": 2.43, "in_the_perfect_film": "O at 1.82, 1.86, 1.88 and 1.89 Å; nearest metal Zn at 2.79 Å", "moved_from_there_Å": 0.12, "initial-state_shift_in_r²SCAN_eV": 0.62, "of_which_the_change_from_the_perfect_film_eV": 0.72, "shift_with_the_hole_eV": {"r²SCAN": 0.61, "LAK": 0.66, "HSE06": 0.65}}], "other_atoms_within_4_Å": {"columns": "the atom (and its neighbours), its distance from the defect in Å, its initial-state shift in r²SCAN, and the change in that from the perfect film, in eV", "rows": ["O 74 (Ga3) 1.81 0.64 0.54", "Zn 59 (4 O) 2.45 0.24 0.53", "O 108 (Ga2Zn) 2.64 -0.34 0.18", "Ga 1 (5 O) 2.71 0.23 0.28", "O 123 (Ga2Zn) 2.77 0.15 0.21", "O 85 (Ga3) 2.83 0.42 0.12", "Ga 41 (4 O) 2.84 0.10 0.24", "Zn 66 (4 O) 2.85 0.21 0.60", "Ga 34 (4 O) 2.98 0.13 0.20", "O 81 (Ga2Zn2) 2.98 0.53 0.20", "O 134 (Ga3) 3.00 0.63 0.06", "Ga 21 (4 O) 3.01 0.14 0.08", "O 110 (Ga2Zn) 3.10 0.45 0.15", "O 127 (Ga2Zn) 3.30 0.37 0.50", "O 136 (Ga3) 3.50 0.23 0.22", "Ga 32 (4 O) 3.52 0.29 0.08", "O 131 (Ga2Zn) 3.67 0.47 0.24", "Zn 63 (4 O) 3.71 0.23 0.10", "O 82 (GaZn2) 3.89 -0.08 0.09", "O 113 (Ga2Zn) 3.92 -0.35 0.14", "Ga 15 (4 O) 3.96 0.28 0.13"]}, "initial-state_shifts_in_r²SCAN_of_the_cell's_95_O_other_than_a_hydroxyl's": {"mean_change_from_the_perfect_film_of_the_12_within_4_Å_eV": 0.22, "greatest_eV": {"here": 1.07, "at_the_same_sites_in_the_perfect_film": 0.99}, "number_over_+0.8_eV": {"here": 5, "at_the_same_sites_in_the_perfect_film": 5}}, "rough_addition_to_the_shifts_beside_the_defect_if_it_were_alone,_with_no_background_or_free_carriers,_as_a_point_charge_in_the_film's_calculated_static_permittivity_eV": 0.25, "mean_seconds_for_one_hole_on_16_vCPUs,_with_the_last_two_starting_from_r²SCAN's_orbitals": {"the start in PBEsol": 282, "r²SCAN": 334, "LAK": 350, "HSE06": 2890}, "run_times": ["r²SCAN ground state, with core levels and field gradients, in VASP, 2 runs (168 to 169 atoms): 497 to 550 s each on 16 vCPUs (Intel Xeon).", "single points with a core hole in r²SCAN, then LAK, then HSE06, in VASP, 2 runs (169 atoms): 3,257 to 4,461 s each on 16 vCPUs (AMD EPYC, Intel Xeon).", "LAK ground state, with core levels and field gradients, in VASP (169 atoms): 700 s on 16 vCPUs (AMD EPYC).", "HSE06 ground state, with core levels and field gradients, in VASP (169 atoms): 2,835 s on 16 vCPUs (AMD EPYC)."]}